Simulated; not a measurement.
{"formula": "K2HgNp3O12", "space_group": "C2/m", "property": "effective masses", "method": {"name": "r²SCAN without spin–orbit coupling or phonons, as the bare bands' conductivity masses, averaged over each edge's carriers at 300 K", "program": "The DFT code and BoltzTraP2 26.3.1"}, "notes": ["A carrier's mass is the harmonic mean over directions.", "The distance to the next band is the least at one k-point, among the states within 0.1 eV of the edge.", "A density-of-states mass is that of one band with both spins which would hold as many carriers.", "The moments are held in their order, which a real crystal may have lost at 300 K. Another order, even of nearly the same energy, can halve or double a heavy mass.", "Values are capped at 50 mₑ. A heavier mass is only rough, and the interpolation's noise can make it far too light.", "In reality an actinide's 5f bands are much changed by spin–orbit coupling and by correlation, which are left out, so the figures for any edge that is made of them are only a rough guide.", "Coordinates of k are in the reciprocal axes of the conventional cell.", "The remaining notes are on the crystal's structure and ground state.", "A partly filled 5f shell has several states in r²SCAN, and a calculation can end in one that is up to 0.1 eV per atom above the lowest, with another gap and another ranking of the magnetic orders. An order of the 5f electrons can distort a crystal far more here than it really does: in our tests it strained a cubic one by 3.5%.", "The ground state's moments on neptunium are the spins alone, without the orbital moments that spin–orbit coupling brings. The real moments on neptunium, and their order, may be quite different, or they may vanish.", "r²SCAN puts the filled 5f levels of neptunium too high and the empty ones too low, so the real gap may be much wider than r²SCAN's, as it was by 1.5 to 2 eV in our tests of three dioxides.", "With spin–orbit coupling a gap in r²SCAN is usually too narrow, so it needn't be nearer the real one than the gap without.", "r²SCAN can choose the wrong magnetic order, or give one to a crystal that really has none."], "caution": "Some of these results are doubtful; see the notes after them.", "values": {"electron_mass_mₑ": "over 50", "electron_masses_by_direction_mₑ": {"along b": 22, "along a": "over 50", "normal to the ab plane": "over 50"}, "electron_density_of_states_mass_mₑ": 19, "effective_density_of_conduction_states_at_300_K_per_cm3": 2.1e+21, "conduction_bottom_at": "Γ", "distance_to_the_next_conduction_band_of_its_spin_eV": 0.01, "distance_to_the_conduction_bottom_of_the_other_spin_eV": 0.02, "hole_mass_mₑ": "over 50", "hole_masses_by_direction_mₑ": {"at 4° from c": "over 50", "at 4° from the normal to the bc plane": "over 50", "along b": "over 50"}, "hole_density_of_states_mass_mₑ": 19, "effective_density_of_valence_states_at_300_K_per_cm3": 2.1e+21, "valence_top_at": "zone-boundary point k = (0, 0, 0.5)", "distance_to_the_next_valence_band_of_its_spin_eV": 0.39, "distance_to_the_valence_top_of_the_other_spin_eV": 0.34}, "structure": {"cell": {"a": 13.017, "b": 7.907, "c": 7.082, "beta": 118.42}, "sites": [["K", "4i", 0.3344, 0, 0.558], ["Hg", "2a", 0, 0, 0], ["Np", "2c", 0, 0, 0.5], ["Np", "4e", 0.25, 0.25, 0], ["O", "4i", 0.0847, 0, 0.3213], ["O", "4i", 0.2553, 0, 0.112], ["O", "8j", 0.1134, 0.1876, 0.6878], ["O", "8j", 0.1457, 0.304, 0.09]], "relaxed_in": "r²SCAN", "starting_structure": "a calculated one from the Alexandria database"}, "ground_state": {"method": "r²SCAN", "program": "dft", "energy_above_hull_meV_per_atom": 58, "magnetic_order": "ferromagnetic", "kind_of_order_is_decided_in_this_method": false}, "notes_on_the_results": {"notes": ["Electrons, whose edge lies at Γ: 21.8 mₑ along b, 94 along a and 3200 normal to the ab plane, with a harmonic mean of 53. Their density-of-states mass, that of one band with both spins which would hold as many carriers as all their valleys do, is 19.3 mₑ. At the edge's own wavevector, the next band of its spin lies 0.09 eV higher. Among the states within 0.1 eV of the edge, that vertical distance falls to about 0.01 eV. The other spin's edge lies about 0.02 eV higher.", "Holes, whose edge lies at the zone-boundary point k = (0, 0, 0.5): 200 mₑ at 4° from c, 2100 at 4° from the normal to the bc plane and 3700 along b, with a harmonic mean of 520. Their density-of-states mass, that of one band with both spins which would hold as many carriers as all their valleys do, is 18.9 mₑ. At the edge's own wavevector, the next band of its spin lies 0.67 eV lower. Among the states within 0.1 eV of the edge, that vertical distance falls to about 0.39 eV. The other spin's edge lies about 0.34 eV lower.", "HSE06 puts the valence top at zone-boundary point k = (1, 0, −0.5), so the holes' masses may differ from these.", "The gap of these bands, 0.80 eV, is well under HSE06's, 2.67, so their edges may be other states than the real ones, or have other shapes.", "The remaining notes are on the crystal's structure and ground state.", "The crystal's relaxation moved far from the starting structure.", "The crystal's relaxation began in space group R-3m with 18 atoms in the primitive cell, and didn't keep that symmetry.", "The magnetic order is undecided, since the lowest states are too close to rank with confidence."], "on_the_method": {"known_error": "We have no test on magnets or on bands as narrow as its electrons' and holes', whose masses depend strongly on the functional, and whose real carriers often hop as small polarons."}}, "run_times": {"this_property": ["r²SCAN single point with band energies, 4 runs (18 atoms, 120 k-points, spin-polarised): from 53 s (bands at 55 k-points) to 1.9 min (bands at 320 k-points) on 16 vCPUs, summing to 5.4 min.", "BoltzTraP2, band interpolation and Boltzmann transport (18 atoms, 9 bands, 125 irreducible k-points): 6 s on 4 vCPUs (AMD EPYC).", "Together these used 86 vCPU-minutes."]}}